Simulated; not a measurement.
{"material": "amorphous Hf₀.₅Ti₀.₅O₁.₇₁N₀.₁₉ on Ga₂AsSb", "family": "amorphous insulators on silicon, germanium and other cubic channels", "design": {"channel": "Ga2AsSb", "host": "Ti", "guest": "Hf", "share": 0.5, "nitrogen": 0.1}, "what": "one periodic stack of amorphous Hf₀.₅Ti₀.₅O₁.₇₁N₀.₁₉ and Ga₂AsSb(001), with two interfaces", "formula": "Ga48Hf24Ti24As20N10O93Sb20", "method": "A stack is periodic, with two abrupt interfaces on Ga₂AsSb(001), and has no native oxide, interlayer, hydrogen or fixed charge. Both of the channel's faces end in Ga. The insulator has just enough extra anions to take the electrons of the faces' cut bonds. The channel is an unstrained, ordered cell of eight atoms, and not a random alloy. The insulator was melted and quenched between the faces by the learned potential PET-MAD, with every mass set to 25 u, under restraints that keep the channel whole, its back bonds free of anions, the anions apart and the film unpolarised. Then r²SCAN relaxed it for up to about eight steps at one k-point, with the channel's inner planes held, and lined up the two sides by the potentials at their atoms. The insulator's edges are medians over 6 cells of the glass alone, which PET-MAD quenched and r²SCAN relaxed. They are from PBE0 with 1/ε∞ of exact exchange, in one snapshot of PET-MAD's zero-point and 300 K vibrations. The channel's edges are HSE06's at r²SCAN's lattice, with the valence edge raised as spin–orbit coupling raises r²SCAN's. The code is our DFT code, but for the channel's lattice and spin–orbit shift and the glass's ε∞, which are VASP's.", "check_against_measurements": {"summary": "This method failed its check, against internal photoemission from one group on 12 channels and photoemission from seven groups on silicon. Between channels, a change in the insulator's conduction edge over the channel's valence edge was 0.68 eV off (root mean square), where 0.5 was allowed and predicting no change gives 0.70. A change of insulator was 0.69 eV off for electrons, against 0.64, and 0.87 for holes, against 0.92. Without silica, both were about twice as far off as predicting no change. Against internal photoemission, the conduction edges of insulators other than silica lay 0.5 eV too low on silicon, on average, and 0.5 eV too high on germanium. Barriers for holes were 0.7 eV too high on average, and Al₂O₃'s and HfO₂'s on silicon 0.9 to 2.3 eV too high. Nine of the alloy channels weren't compared, SiGe among them. The channel's gap, which the barrier for electrons subtracts, is unchecked, as are the density, the permittivity and the bonds.", "properties": {}}, "caveats": ["The potential feels no long-range field, and it sets where the ions near the interface end up, and so the interface's dipole. Melting eight pairs again in r²SCAN moved their mean barriers by up to 0.7 eV, and the standard errors leave that out.", "A stack has a gap if r²SCAN gives it over 0.3 eV at its one k-point. The others are averaged in, and the mean is unsound if they are the majority.", "By our own rule, a cell is partly crystallised if its cations' strongest Bragg peak is over half a perfect crystal's. Glassy ones have 0.15 to 0.4 of it, and some lie between.", "The hybrid's gaps of these glasses can miss those of real films by about 2 eV either way. Silica's is 9.9 eV against a measured 8.9 (Afanas'ev and Stesmans, 2000)."], "this_stack": {"electron_barrier_ev": 1.419, "hole_barrier_ev": 2.482, "r2scan_gap_at_one_k_point_ev": 1.302}, "mean_of_all_stacks": {"electron_barrier_ev": 1.324, "hole_barrier_ev": 2.575, "percent_with_a_gap": 100.0}, "partly_crystallised": false, "strongest_bragg_peak_of_the_cations": 0.153, "mean_atom_of_the_channel_faces": {"bonds_to_insulator_anions": 2.062, "bonds_to_insulator_cations": 0.125, "bonds_along_the_face": 0.0, "share_with_under_four_bonds": 0.062}, "largest_force_left_ev_angstrom": 0.396, "quench_ps": 14.4, "structure_from_learned_potential": {"lattice_angstrom": [[11.814, 0.0, 0.0], [0.0, 11.814, 0.0], [0.0, 0.0, 31.096]], "sites_fractional": [["Ga", 0.0341, 0.9654, 0.4706], ["Ga", 0.2234, 0.2698, 0.4608], ["Ga", 0.954, 0.5116, 0.4784], ["Ga", 0.3348, 0.7503, 0.5061], ["Ga", 0.4937, 0.972, 0.476], ["Ga", 0.7757, 0.3004, 0.4736], ["Ga", 0.5633, 0.5275, 0.4727], ["Ga", 0.7264, 0.7786, 0.4712], ["As", 0.1017, 0.3998, 0.4249], ["Sb", 0.3786, 0.1318, 0.4316], ["As", 0.1542, 0.8606, 0.4231], ["Sb", 0.3766, 0.6208, 0.4372], ["As", 0.6403, 0.3832, 0.4232], ["Sb", 0.8844, 0.123, 0.435], ["As", 0.6168, 0.8882, 0.4207], ["Sb", 0.8683, 0.6511, 0.424], ["Ga", 0.006, 0.2466, 0.3809], ["Ga", 0.2439, 0.0056, 0.38], ["Ga", 0.0204, 0.7612, 0.3784], ["Ga", 0.2397, 0.5056, 0.3813], ["Ga", 0.511, 0.2524, 0.3809], ["Ga", 0.7487, 0.011, 0.3805], ["Ga", 0.5036, 0.7455, 0.3813], ["Ga", 0.7489, 0.5118, 0.3773], ["As", 0.125, 0.125, 0.3324], ["Sb", 0.375, 0.375, 0.3324], ["As", 0.125, 0.625, 0.3324], ["Sb", 0.375, 0.875, 0.3324], ["As", 0.625, 0.125, 0.3324], ["Sb", 0.875, 0.375, 0.3324], ["As", 0.625, 0.625, 0.3324], ["Sb", 0.875, 0.875, 0.3324], ["Ga", 0.0087, 0.0, 0.2849], ["Ga", 0.2413, 0.25, 0.2849], ["Ga", 0.0087, 0.5, 0.2849], ["Ga", 0.2413, 0.75, 0.2849], ["Ga", 0.5087, 0.0, 0.2849], ["Ga", 0.7413, 0.25, 0.2849], ["Ga", 0.5087, 0.5, 0.2849], ["Ga", 0.7413, 0.75, 0.2849], ["As", 0.125, 0.375, 0.2374], ["Sb", 0.375, 0.125, 0.2374], ["As", 0.125, 0.875, 0.2374], ["Sb", 0.375, 0.625, 0.2374], ["As", 0.625, 0.375, 0.2374], ["Sb", 0.875, 0.125, 0.2374], ["As", 0.625, 0.875, 0.2374], ["Sb", 0.875, 0.625, 0.2374], ["Ga", 0.0087, 0.25, 0.19], ["Ga", 0.2413, 0.0, 0.19], ["Ga", 0.0087, 0.75, 0.19], ["Ga", 0.2413, 0.5, 0.19], ["Ga", 0.5087, 0.25, 0.19], ["Ga", 0.7413, 0.0, 0.19], ["Ga", 0.5087, 0.75, 0.19], ["Ga", 0.7413, 0.5, 0.19], ["As", 0.125, 0.125, 0.1425], ["Sb", 0.375, 0.375, 0.1425], ["As", 0.125, 0.625, 0.1425], ["Sb", 0.375, 0.875, 0.1425], ["As", 0.625, 0.125, 0.1425], ["Sb", 0.875, 0.375, 0.1425], ["As", 0.625, 0.625, 0.1425], ["Sb", 0.875, 0.875, 0.1425], ["Ga", 0.006, 0.0058, 0.0931], ["Ga", 0.2453, 0.2447, 0.0963], ["Ga", 0.0083, 0.4993, 0.0958], ["Ga", 0.2429, 0.7466, 0.0945], ["Ga", 0.5155, 0.9942, 0.0948], ["Ga", 0.7483, 0.2459, 0.0927], ["Ga", 0.5061, 0.4993, 0.094], ["Ga", 0.746, 0.7439, 0.0935], ["As", 0.1227, 0.366, 0.0524], ["Sb", 0.3795, 0.1182, 0.0479], ["As", 0.1316, 0.8789, 0.0492], ["Sb", 0.3716, 0.6209, 0.0448], ["As", 0.6289, 0.3759, 0.0459], ["Sb", 0.8689, 0.1184, 0.0401], ["As", 0.6303, 0.8709, 0.0474], ["Sb", 0.8779, 0.6155, 0.0446], ["Ga", 0.0344, 0.2276, 0.0029], ["Ga", 0.2388, 0.0081, 0.9989], ["Ga", 0.987, 0.781, 0.0081], ["Ga", 0.2309, 0.4852, 0.004], ["Ga", 0.5387, 0.2194, 0.0062], ["Ga", 0.7479, 0.9693, 0.9908], ["Ga", 0.5245, 0.7387, 0.0013], ["Ga", 0.7143, 0.5225, 0.9966], ["Ti", 0.1021, 0.6429, 0.9168], ["Hf", 0.1498, 0.3764, 0.7546], ["O", 0.7685, 0.5197, 0.7156], ["O", 0.0733, 0.7499, 0.7219], ["N", 0.6425, 0.6554, 0.9759], ["N", 0.0815, 0.5222, 0.7152], ["N", 0.4335, 0.765, 0.6409], ["Ti", 0.3523, 0.9991, 0.8882], ["O", 0.706, 0.2277, 0.5197], ["O", 0.6132, 0.5822, 0.6065], ["O", 0.802, 0.094, 0.6879], ["O", 0.2438, 0.3856, 0.8094], ["Ti", 0.7587, 0.4832, 0.5528], ["O", 0.4108, 0.5604, 0.8266], ["O", 0.6075, 0.4968, 0.5307], ["Hf", 0.0785, 0.9219, 0.7349], ["Hf", 0.0893, 0.0915, 0.8144], ["N", 0.6422, 0.7126, 0.6751], ["O", 0.6431, 0.0834, 0.8592], ["Ti", 0.5204, 0.4467, 0.8217], ["Ti", 0.3258, 0.0868, 0.704], ["Hf", 0.8948, 0.0117, 0.6359], ["O", 0.2462, 0.6543, 0.8941], ["O", 0.287, 0.6599, 0.7005], ["O", 0.9088, 0.3633, 0.877], ["Hf", 0.5756, 0.8829, 0.6555], ["Hf", 0.7456, 0.3673, 0.7618], ["O", 0.0171, 0.0154, 0.5902], ["O", 0.1535, 0.6124, 0.6335], ["O", 0.9264, 0.6769, 0.7919], ["O", 0.0875, 0.508, 0.7957], ["Hf", 0.1074, 0.1015, 0.9158], ["Hf", 0.3264, 0.8248, 0.6929], ["Hf", 0.1302, 0.9129, 0.5628], ["N", 0.4525, 0.3116, 0.8038], ["O", 0.6355, 0.956, 0.714], ["O", 0.1612, 0.2634, 0.5125], ["O", 0.7921, 0.8238, 0.8532], ["Ti", 0.5932, 0.8508, 0.7572], ["O", 0.4643, 0.8089, 0.7333], ["Hf", 0.5981, 0.1332, 0.9214], ["O", 0.7357, 0.585, 0.8544], ["O", 0.8829, 0.3505, 0.7176], ["N", 0.5975, 0.4734, 0.7682], ["O", 0.2276, 0.3834, 0.6473], ["Hf", 0.2442, 0.5425, 0.8374], ["Ti", 0.573, 0.6574, 0.5528], ["O", 0.1386, 0.2224, 0.5953], ["O", 0.6126, 0.6809, 0.4932], ["O", 0.4204, 0.6695, 0.5514], ["O", 0.4211, 0.7987, 0.9621], ["O", 0.237, 0.1681, 0.7973], ["O", 0.2763, 0.9949, 0.5782], ["Ti", 0.2227, 0.5305, 0.6821], ["Hf", 0.3866, 0.0791, 0.6092], ["O", 0.3972, 0.24, 0.5885], ["O", 0.4618, 0.3414, 0.6635], ["Ti", 0.0657, 0.6519, 0.7699], ["Ti", 0.9271, 0.7411, 0.5413], ["O", 0.5515, 0.9962, 0.6062], ["O", 0.0096, 0.0722, 0.7537], ["O", 0.2765, 0.1423, 0.6545], ["Hf", 0.6862, 0.9431, 0.5645], ["O", 0.7423, 0.9492, 0.9255], ["O", 0.9956, 0.392, 0.6399], ["O", 0.9364, 0.2144, 0.5414], ["N", 0.2378, 0.9579, 0.7227], ["O", 0.4227, 0.9854, 0.6723], ["O", 0.5773, 0.8905, 0.8116], ["O", 0.8577, 0.4456, 0.8004], ["O", 0.5033, 0.9753, 0.9066], ["O", 0.0198, 0.9627, 0.9223], ["O", 0.3329, 0.8499, 0.8697], ["O", 0.5788, 0.1033, 0.7745], ["Ti", 0.7967, 0.227, 0.564], ["Hf", 0.7424, 0.3817, 0.8822], ["Hf", 0.9004, 0.8522, 0.9158], ["O", 0.315, 0.4161, 0.8823], ["Ti", 0.9814, 0.4038, 0.8293], ["O", 0.7812, 0.0803, 0.5885], ["O", 0.0956, 0.4933, 0.8762], ["O", 0.2765, 0.0197, 0.9384], ["O", 0.1228, 0.1053, 0.9855], ["Hf", 0.0463, 0.7456, 0.6527], ["O", 0.991, 0.9072, 0.6749], ["O", 0.8756, 0.8686, 0.9818], ["O", 0.0442, 0.7647, 0.8762], ["O", 0.3748, 0.5386, 0.6234], ["O", 0.293, 0.3788, 0.9647], ["O", 0.1298, 0.5233, 0.958], ["O", 0.7716, 0.3667, 0.5907], ["Ti", 0.1575, 0.8384, 0.8447], ["Ti", 0.701, 0.6401, 0.9201], ["O", 0.2065, 0.8204, 0.6395], ["O", 0.8419, 0.6916, 0.9234], ["O", 0.0054, 0.1299, 0.8646], ["O", 0.8035, 0.6355, 0.5699], ["O", 0.2257, 0.7607, 0.5508], ["O", 0.0129, 0.8545, 0.514], ["O", 0.2109, 0.2314, 0.8853], ["Hf", 0.639, 0.9074, 0.8715], ["O", 0.6171, 0.7866, 0.581], ["Hf", 0.4159, 0.7244, 0.9082], ["O", 0.6846, 0.715, 0.7708], ["O", 0.1853, 0.696, 0.8077], ["O", 0.5996, 0.9978, 0.5168], ["Ti", 0.7516, 0.7156, 0.6278], ["O", 0.299, 0.4314, 0.7262], ["O", 0.0053, 0.7853, 0.5915], ["O", 0.0334, 0.2853, 0.7953], ["O", 0.9935, 0.622, 0.5187], ["O", 0.628, 0.2735, 0.7202], ["O", 0.0505, 0.2679, 0.9444], ["N", 0.0841, 0.9064, 0.8015], ["O", 0.4233, 0.1426, 0.8601], ["O", 0.7343, 0.483, 0.936], ["O", 0.7944, 0.1883, 0.7614], ["Hf", 0.9298, 0.49, 0.6836], ["O", 0.5141, 0.535, 0.699], ["Ti", 0.3117, 0.2541, 0.8347], ["Ti", 0.5618, 0.1839, 0.8212], ["O", 0.6308, 0.0963, 0.9827], ["Ti", 0.6829, 0.1272, 0.7284], ["O", 0.9821, 0.1591, 0.6552], ["O", 0.5609, 0.4207, 0.8804], ["O", 0.5839, 0.7468, 0.8919], ["O", 0.7164, 0.2452, 0.9138], ["O", 0.1027, 0.2618, 0.7098], ["Ti", 0.082, 0.1692, 0.546], ["Hf", 0.9354, 0.1889, 0.7171], ["O", 0.38, 0.8912, 0.4979], ["Hf", 0.435, 0.4133, 0.9258], ["Ti", 0.3692, 0.3652, 0.6223], ["O", 0.8949, 0.6501, 0.6557], ["O", 0.4404, 0.5731, 0.9354], ["Ti", 0.6423, 0.5942, 0.7287], ["O", 0.122, 0.0362, 0.5143], ["O", 0.1959, 0.0094, 0.8616], ["O", 0.6746, 0.3081, 0.8225], ["Ti", 0.5143, 0.6223, 0.6498], ["N", 0.7648, 0.873, 0.6288], ["O", 0.0583, 0.7404, 0.9569], ["O", 0.7897, 0.8342, 0.5228], ["Hf", 0.296, 0.6929, 0.6049], ["Ti", 0.7878, 0.6931, 0.8196], ["N", 0.8376, 0.4281, 0.5046], ["Hf", 0.4659, 0.3598, 0.7288], ["O", 0.4973, 0.2561, 0.948], ["Ti", 0.0986, 0.2779, 0.6462], ["Hf", 0.1627, 0.3754, 0.9193], ["O", 0.3965, 0.2035, 0.7283]]}, "structure_after_r2scan": {"lattice_angstrom": [[11.814, 0.0, 0.0], [0.0, 11.814, 0.0], [0.0, 0.0, 31.096]], "sites_fractional": [["Ga", 0.0344, 0.9511, 0.4711], ["Ga", 0.2242, 0.2637, 0.461], ["Ga", 0.9559, 0.498, 0.4775], ["Ga", 0.335, 0.7355, 0.5077], ["Ga", 0.4882, 0.9599, 0.4771], ["Ga", 0.7785, 0.2853, 0.4737], ["Ga", 0.5643, 0.5159, 0.471], ["Ga", 0.7254, 0.7686, 0.4719], ["As", 0.1025, 0.3943, 0.425], ["Sb", 0.3792, 0.1257, 0.4332], ["As", 0.1566, 0.8535, 0.4223], ["Sb", 0.3789, 0.6127, 0.4377], ["As", 0.6433, 0.3741, 0.4226], ["Sb", 0.8878, 0.1134, 0.4354], ["As", 0.6164, 0.8819, 0.4216], ["Sb", 0.8694, 0.6442, 0.4251], ["Ga", 0.0039, 0.2421, 0.3808], ["Ga", 0.2424, 0.0041, 0.3802], ["Ga", 0.0176, 0.7581, 0.3785], ["Ga", 0.2403, 0.5048, 0.3814], ["Ga", 0.5084, 0.2487, 0.381], ["Ga", 0.7466, 0.0078, 0.381], ["Ga", 0.5021, 0.742, 0.3816], ["Ga", 0.7476, 0.5094, 0.3775], ["As", 0.125, 0.125, 0.3324], ["Sb", 0.375, 0.375, 0.3324], ["As", 0.125, 0.625, 0.3324], ["Sb", 0.375, 0.875, 0.3324], ["As", 0.625, 0.125, 0.3324], ["Sb", 0.875, 0.375, 0.3324], ["As", 0.625, 0.625, 0.3324], ["Sb", 0.875, 0.875, 0.3324], ["Ga", 0.0087, 0.0, 0.2849], ["Ga", 0.2413, 0.25, 0.2849], ["Ga", 0.0087, 0.5, 0.2849], ["Ga", 0.2413, 0.75, 0.2849], ["Ga", 0.5087, 0.0, 0.2849], ["Ga", 0.7413, 0.25, 0.2849], ["Ga", 0.5087, 0.5, 0.2849], ["Ga", 0.7413, 0.75, 0.2849], ["As", 0.125, 0.375, 0.2374], ["Sb", 0.375, 0.125, 0.2374], ["As", 0.125, 0.875, 0.2374], ["Sb", 0.375, 0.625, 0.2374], ["As", 0.625, 0.375, 0.2374], ["Sb", 0.875, 0.125, 0.2374], ["As", 0.625, 0.875, 0.2374], ["Sb", 0.875, 0.625, 0.2374], ["Ga", 0.0087, 0.25, 0.19], ["Ga", 0.2413, 0.0, 0.19], ["Ga", 0.0087, 0.75, 0.19], ["Ga", 0.2413, 0.5, 0.19], ["Ga", 0.5087, 0.25, 0.19], ["Ga", 0.7413, 0.0, 0.19], ["Ga", 0.5087, 0.75, 0.19], ["Ga", 0.7413, 0.5, 0.19], ["As", 0.125, 0.125, 0.1425], ["Sb", 0.375, 0.375, 0.1425], ["As", 0.125, 0.625, 0.1425], ["Sb", 0.375, 0.875, 0.1425], ["As", 0.625, 0.125, 0.1425], ["Sb", 0.875, 0.375, 0.1425], ["As", 0.625, 0.625, 0.1425], ["Sb", 0.875, 0.875, 0.1425], ["Ga", 0.0068, 0.0075, 0.0938], ["Ga", 0.2472, 0.2428, 0.0963], ["Ga", 0.0103, 0.499, 0.0954], ["Ga", 0.2372, 0.7516, 0.0964], ["Ga", 0.5115, 0.0002, 0.0942], ["Ga", 0.7457, 0.2467, 0.0939], ["Ga", 0.5075, 0.5003, 0.0969], ["Ga", 0.7438, 0.746, 0.0938], ["As", 0.1291, 0.3659, 0.0517], ["Sb", 0.3757, 0.121, 0.0435], ["As", 0.1301, 0.8822, 0.0486], ["Sb", 0.3732, 0.6267, 0.0513], ["As", 0.6235, 0.377, 0.0489], ["Sb", 0.8726, 0.1246, 0.0416], ["As", 0.6326, 0.881, 0.048], ["Sb", 0.8788, 0.6187, 0.0453], ["Ga", 0.0361, 0.2315, 0.0017], ["Ga", 0.2263, 0.0135, 0.9958], ["Ga", 0.984, 0.7853, 0.0084], ["Ga", 0.2537, 0.4849, 0.009], ["Ga", 0.5372, 0.2284, 0.0041], ["Ga", 0.7557, 0.9797, 0.9918], ["Ga", 0.5139, 0.7491, 0.0084], ["Ga", 0.7116, 0.5222, 0.0032], ["Ti", 0.1301, 0.6364, 0.9186], ["Hf", 0.1356, 0.3495, 0.7581], ["O", 0.7707, 0.505, 0.7202], ["O", 0.0543, 0.7202, 0.7259], ["N", 0.6337, 0.6582, 0.9886], ["N", 0.0715, 0.4949, 0.7186], ["N", 0.4287, 0.7336, 0.6433], ["Ti", 0.3377, 0.0036, 0.8843], ["O", 0.706, 0.211, 0.5191], ["O", 0.612, 0.5552, 0.6035], ["O", 0.7969, 0.07, 0.6877], ["O", 0.2239, 0.3892, 0.8143], ["Ti", 0.7587, 0.4647, 0.5516], ["O", 0.4246, 0.5486, 0.8207], ["O", 0.6101, 0.4815, 0.528], ["Hf", 0.0738, 0.8903, 0.7391], ["Hf", 0.072, 0.0937, 0.8085], ["N", 0.64, 0.6832, 0.6732], ["O", 0.6165, 0.0876, 0.8646], ["Ti", 0.5192, 0.423, 0.8173], ["Ti", 0.3232, 0.0528, 0.7047], ["Hf", 0.8935, 0.9892, 0.6364], ["O", 0.2745, 0.6553, 0.8961], ["O", 0.2804, 0.6296, 0.7051], ["O", 0.9284, 0.4101, 0.8829], ["Hf", 0.5674, 0.8518, 0.653], ["Hf", 0.7306, 0.3388, 0.759], ["O", 0.0156, 0.9914, 0.5919], ["O", 0.1501, 0.587, 0.6369], ["O", 0.9075, 0.6672, 0.796], ["O", 0.0286, 0.458, 0.7973], ["Hf", 0.104, 0.12, 0.9119], ["Hf", 0.3241, 0.792, 0.6966], ["Hf", 0.1275, 0.8936, 0.5627], ["N", 0.4301, 0.2974, 0.8009], ["O", 0.6342, 0.9253, 0.7113], ["O", 0.1559, 0.2529, 0.5117], ["O", 0.8054, 0.8284, 0.8609], ["Ti", 0.5912, 0.8375, 0.7585], ["O", 0.4586, 0.7888, 0.7399], ["Hf", 0.6528, 0.1578, 0.923], ["O", 0.7349, 0.5909, 0.8539], ["O", 0.8655, 0.3278, 0.7147], ["N", 0.59, 0.4487, 0.7645], ["O", 0.22, 0.3634, 0.647], ["Hf", 0.2672, 0.5425, 0.8402], ["Ti", 0.5735, 0.6396, 0.5524], ["O", 0.1379, 0.2009, 0.5955], ["O", 0.6118, 0.6696, 0.4933], ["O", 0.4212, 0.652, 0.5517], ["O", 0.4115, 0.8008, 0.9665], ["O", 0.2102, 0.1848, 0.7894], ["O", 0.2733, 0.9716, 0.58], ["Ti", 0.2112, 0.5044, 0.6852], ["Hf", 0.3834, 0.0564, 0.6099], ["O", 0.388, 0.2158, 0.5877], ["O", 0.4481, 0.3134, 0.6627], ["Ti", 0.0429, 0.6103, 0.7718], ["Ti", 0.9272, 0.7222, 0.5416], ["O", 0.5482, 0.9749, 0.6078], ["O", 0.0043, 0.044, 0.749], ["O", 0.2752, 0.1133, 0.6561], ["Hf", 0.6842, 0.9241, 0.5651], ["O", 0.7251, 0.989, 0.9295], ["O", 0.9872, 0.3753, 0.6383], ["O", 0.9338, 0.1954, 0.5422], ["N", 0.2341, 0.9252, 0.7259], ["O", 0.4176, 0.9514, 0.6733], ["O", 0.6164, 0.8629, 0.8153], ["O", 0.8184, 0.3818, 0.815], ["O", 0.4752, 0.9342, 0.8947], ["O", 0.0273, 0.9556, 0.9009], ["O", 0.288, 0.8566, 0.8715], ["O", 0.5761, 0.0604, 0.7741], ["Ti", 0.7932, 0.2068, 0.5643], ["Hf", 0.7598, 0.4208, 0.8823], ["Hf", 0.9192, 0.8155, 0.9165], ["O", 0.3428, 0.4153, 0.8838], ["Ti", 0.9604, 0.348, 0.832], ["O", 0.7789, 0.0587, 0.5889], ["O", 0.1301, 0.5037, 0.8837], ["O", 0.2661, 0.0327, 0.9358], ["O", 0.0959, 0.0924, 0.9802], ["Hf", 0.0419, 0.7263, 0.6542], ["O", 0.9916, 0.885, 0.6762], ["O", 0.8846, 0.8815, 0.9772], ["O", 0.0506, 0.7401, 0.878], ["O", 0.3735, 0.5121, 0.6202], ["O", 0.3319, 0.3981, 0.9665], ["O", 0.1567, 0.5317, 0.9636], ["O", 0.7683, 0.3474, 0.5898], ["Ti", 0.1244, 0.8776, 0.8592], ["Ti", 0.6674, 0.6462, 0.9317], ["O", 0.2055, 0.7908, 0.6434], ["O", 0.8163, 0.6889, 0.9298], ["O", 0.0018, 0.1738, 0.8602], ["O", 0.803, 0.6164, 0.5692], ["O", 0.2248, 0.7413, 0.5524], ["O", 0.011, 0.8374, 0.5137], ["O", 0.2203, 0.2394, 0.8882], ["Hf", 0.6485, 0.915, 0.8758], ["O", 0.6128, 0.767, 0.5849], ["Hf", 0.4206, 0.7589, 0.9085], ["O", 0.6785, 0.6998, 0.7666], ["O", 0.171, 0.6378, 0.8], ["O", 0.5953, 0.9775, 0.5184], ["Ti", 0.7533, 0.693, 0.6269], ["O", 0.2867, 0.3969, 0.7274], ["O", 0.0075, 0.7616, 0.5919], ["O", 0.0017, 0.2459, 0.7825], ["O", 0.9954, 0.6037, 0.5196], ["O", 0.6189, 0.2439, 0.7193], ["O", 0.0717, 0.2808, 0.9455], ["N", 0.0726, 0.9066, 0.8061], ["O", 0.397, 0.1223, 0.8491], ["O", 0.704, 0.4835, 0.9411], ["O", 0.7868, 0.1603, 0.7607], ["Hf", 0.9232, 0.468, 0.6837], ["O", 0.5125, 0.5064, 0.6965], ["Ti", 0.2986, 0.2503, 0.8313], ["Ti", 0.54, 0.1585, 0.816], ["O", 0.6471, 0.1223, 0.9871], ["Ti", 0.678, 0.0983, 0.7272], ["O", 0.9726, 0.1425, 0.654], ["O", 0.5806, 0.4122, 0.8734], ["O", 0.5969, 0.7665, 0.9006], ["O", 0.7624, 0.2656, 0.907], ["O", 0.094, 0.246, 0.7072], ["Ti", 0.0814, 0.1554, 0.5452], ["Hf", 0.9299, 0.1695, 0.7169], ["O", 0.374, 0.8784, 0.4987], ["Hf", 0.4707, 0.4306, 0.924], ["Ti", 0.3584, 0.3418, 0.6206], ["O", 0.8934, 0.6255, 0.6555], ["O", 0.4876, 0.5956, 0.9227], ["Ti", 0.6397, 0.5768, 0.7272], ["O", 0.1209, 0.0205, 0.5154], ["O", 0.1855, 0.0408, 0.8574], ["O", 0.6402, 0.2729, 0.8129], ["Ti", 0.5139, 0.5905, 0.6476], ["N", 0.7701, 0.8475, 0.6282], ["O", 0.0467, 0.7364, 0.9561], ["O", 0.7872, 0.818, 0.5247], ["Hf", 0.2919, 0.6669, 0.6061], ["Ti", 0.7745, 0.7059, 0.821], ["N", 0.8401, 0.4132, 0.5041], ["Hf", 0.4521, 0.3315, 0.7269], ["O", 0.5291, 0.2703, 0.9443], ["Ti", 0.0877, 0.2598, 0.6452], ["Hf", 0.1962, 0.3847, 0.9238], ["O", 0.3972, 0.168, 0.7295]]}, "definitions": "The barrier for holes is the channel's valence edge less the insulator's, and that for electrons is the insulator's conduction edge less the channel's. By our own rule, the glass's valence edge passes over one filled level for every 20 anions, which in oxides usually puts it 0.2 to 0.7 eV under the highest, and with nitrogen can put it further. Its conduction edge passes over up to as many empty levels that are spread over fewer than ten atoms.", "run_times": ["r²SCAN and HSE06 on the channel's crystal in our DFT code (8 atoms): 91 s on 16 vCPUs (AMD EPYC).", "melt, quench and vibrations of the glass with PET-MAD, 6 runs (99 atoms): 1,106 to 1,254 s each on 4 vCPUs (Intel Xeon).", "r²SCAN relaxation of the glass in our DFT code, 6 runs (99 atoms): 275 to 883 s each on 16 vCPUs (AMD EPYC, Intel Xeon).", "levels of the glass in our DFT code, once with HSE06 and twice with dielectric-dependent PBE0, 6 runs (99 atoms): 352 to 771 s each on 16 vCPUs (AMD EPYC).", "melt and quench of the insulator on the channel with PET-MAD, 10 runs (239 atoms): 547 to 1,084 s each on 16 vCPUs (AMD EPYC, Intel Xeon).", "r²SCAN relaxation of the stack in our DFT code, 10 runs (239 atoms): 339 to 561 s each on 16 vCPUs (AMD EPYC, Intel Xeon)."]}